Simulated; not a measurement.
{"formula": "Sb8Se9S3", "space_group": "P-1", "property": "surface energy and band edges", "of": {"face": "(0 1 2)", "termination": "SeS, with 4 Sb at 1.14 Å beneath it as cut"}, "method": {"name": "r²SCAN+rVV10 on a slab, with HSE06 for the band edges that are marked so", "program": "dft", "known_error": "In our tests on ten faces, ionisation energies were on average 0.4 eV off in HSE06 and 0.8 in r²SCAN, and up to 1.1 and 1.7 too low (MgO), and seven faces' affinities 0.3 and 0.4 eV off on average, and up to 0.9 and 1.2; the surface energy is untested."}, "notes": ["Layers, chains or molecules can stay where the learned potential left them, with forces under the limit, so the outer atoms' moves are unsure.", "The slab is bare and stoichiometric. A learned potential (PET-OMat) chose its cut and starting positions, from which r²SCAN+rVV10 relaxed it, with its middle held. A reconstruction may have been missed.", "The values leave out spin–orbit coupling.", "The remaining notes are on the crystal's structure and ground state.", "Without spin–orbit coupling, a narrow gap in r²SCAN+rVV10 of a compound of Sb, Te, Hg or Tl can be too wide as well as too narrow."], "values": {"surface_energy_J_per_m2": 0.28, "ionisation_energy_eV": 5.4, "electron_affinity_eV": 4.25, "ionisation_energy_hse06_eV": 5.59, "electron_affinity_hse06_eV": 4.1, "gap_at_face_eV": 1.15, "tensile_surface_stress_averaged_over_directions_N_per_m": 0.1, "outer_atoms_move_out_from_slab_middle_A": {"Se": -0.06, "S": -0.22}}, "structure": {"cell": {"a": 7.898, "b": 11.54, "c": 12.559, "alpha": 90.37, "beta": 108.2, "gamma": 90.02}, "sites": [["Sb", "2i", 0.0493, 0.0288, 0.3581], ["Sb", "2i", 0.1053, 0.171, 0.9699], ["Sb", "2i", 0.1381, 0.6721, 0.5292], ["Sb", "2i", 0.1985, 0.5413, 0.1464], ["Sb", "2i", 0.3139, 0.4683, 0.8601], ["Sb", "2i", 0.3562, 0.3255, 0.4668], ["Sb", "2i", 0.3852, 0.8298, 0.0282], ["Sb", "2i", 0.4452, 0.9642, 0.6465], ["Se", "2i", 0.0241, 0.306, 0.7915], ["Se", "2i", 0.0596, 0.4459, 0.3689], ["Se", "2i", 0.098, 0.6306, 0.9469], ["Se", "2i", 0.2277, 0.8086, 0.7103], ["Se", "2i", 0.2669, 0.1867, 0.2876], ["Se", "2i", 0.3109, 0.0521, 0.8715], ["Se", "2i", 0.3503, 0.8682, 0.4486], ["Se", "2i", 0.4382, 0.5566, 0.6272], ["Se", "2i", 0.4806, 0.6962, 0.2111], ["S", "2i", 0.1478, 0.1194, 0.5452], ["S", "2i", 0.1834, 0.9383, 0.1169], ["S", "2i", 0.3996, 0.382, 0.0477]], "relaxed_in": "r²SCAN+rVV10", "starting_structure": "an ordered model of a disordered alloy, made by putting other elements into a structure from the Materials Project or the Crystallography Open Database and relaxing it with the learned potential PET-OMat", "slab": {"atoms": 120, "thickness_A": 15.9, "surface_cell": {"a": 7.9, "b": 26.35, "gamma": 81.5}}}, "ground_state": {"method": "r²SCAN+rVV10", "program": "dft", "energy_above_hull_meV_per_atom": 3, "magnetic_order": "none"}, "notes_on_the_results": {"notes": ["The cut breaks 1.9 Sb–S (2.79 to 2.94 Å) and 1.9 Sb–Se (2.96 to 3.01 Å) bonds per nm², besides 3.9 Sb–Se (3.23 to 3.48 Å) contacts, for the two new faces together."]}, "run_times": {"this_property": ["The learned potential PET-OMat, first guess at the structure, which DFT may not use (40 atoms): 11 s on 4 vCPUs (Intel Xeon).", "The learned potential PET-OMat, screening and relaxations of candidate slabs, 4 runs: from 2.2 min (at most 128 atoms, 1 face) to 12 min (at most 128 atoms, 15 faces) on 16 vCPUs (AMD EPYC), summing to 22 min.", "r²SCAN+rVV10 single point, 10 runs: from 22 s (40 atoms, 4 k-points, cell with vacuum) to 3.0 min (120 atoms, 8 k-points, cell with vacuum) on 16 vCPUs, summing to 16 min.", "r²SCAN+rVV10 single point, 3 runs (40 atoms): from 41 s (18 k-points) to 86 s (6 k-points, cell with vacuum) on 4 vCPUs, summing to 3.3 min.", "r²SCAN+rVV10 relaxation in a fixed cell, 2 runs (cell with vacuum): 5 s (40 atoms, 6 k-points, 6 steps) and 6 s (80 atoms, 3 k-points, 8 steps) on one H100 GPU.", "r²SCAN+rVV10 relaxation in a fixed cell, 4 runs (cell with vacuum): from 2.1 min (80 atoms, 3 k-points, 8 steps) to 3.5 min (120 atoms, 3 k-points, 9 steps) on 16 vCPUs (AMD EPYC), summing to 11 min.", "r²SCAN+rVV10 single point with band energies, 5 runs: from 14 s (40 atoms, 6 k-points, bands at 1 k-point) to 6.7 min (120 atoms, 8 k-points, bands at 11 k-points, cell with vacuum) on 16 vCPUs (AMD EPYC), summing to 18 min.", "HSE06 single point with band energies (40 atoms, 6 k-points, bands at 4 k-points): 57 s on 32 vCPUs (AMD EPYC).", "HSE06 single point (40 atoms, 4 k-points, cell with vacuum): 30 min on 16 vCPUs (AMD EPYC).", "HSE06 single point, 2 runs (80 atoms, cell with vacuum): 93 min (2 k-points) and 7.4 h (3 k-points) on 32 vCPUs (Intel Xeon).", "Together these used 314 vCPU-hours and 11 s of an H100.", "These runs were for 3 cuts of its faces together."]}}